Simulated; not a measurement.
{"formula": "Ti4NbB6", "space_group": "Cmmm", "property": "relaxed structure and formation energy", "method": {"name": "r²SCAN", "program": "dft", "known_error": "On alloys and other crystals with few anions or none in our tests, it missed measured formation enthalpies by 0.05 eV per atom and volumes by 1.5% on average. Its competing phases and elements may have used any of our builds. Put on one zero, their energies agreed within 0.13 meV per atom in nine of ten, but about one magnetic run in fifty ended in another state."}, "notes": ["A learned potential took the relaxation's first steps, and DFT finished it. No distortion of lower symmetry was looked for, except any that an order of spins or orbitals brings, so the crystal may be unstable against one.", "The hull is built from a list of measured and predicted phases of these elements, in the same method. Most of those were relaxed by a learned potential and then loosely by DFT, which in a few left the potential's cell as it was.", "In our tests the cohesive energies of 22 transition metals missed by 0.4 eV per atom on average, and a compound carries its elements' errors in proportion.", "The states at the Fermi level are averaged over about 0.1 eV.", "A label such as Ti1 counts that element's sites, in the structure's order.", "The formation energy is relative to ω-Ti (lower in r²SCAN than its usual form), bcc Nb and α-rhombohedral B.", "Our list of phases has no other structure of this formula, so none was compared."], "values": {"formation_energy_eV_per_atom": -0.92, "energy_above_hull_meV_per_atom": 32, "cohesive_energy_eV_per_atom": 6.58, "band_gap_eV": 0.0, "states_at_fermi_level_per_eV_per_atom": 0.42, "unenhanced_sommerfeld_coefficient_mJ_per_K2_per_mol_of_atoms": 1.0, "density_g_per_cm3": 5.18, "volume_Å3_per_atom": 10.17, "magnetic_order": "none", "dimensions_of_bonding": 3, "is_polar": false, "nearest_neighbours_Å": {"B–B": 1.79, "Ti–B": 2.33, "Nb–B": 2.42}, "neighbours": {"Ti1": "7 B (2 at 2.33, 4 at 2.35 and 1 at 2.51 Å), 8 Ti (4 at 2.86, 2 at 3.05 and 2 at 3.29 Å) and 2 Nb at 2.99 Å", "Ti2": "7 B (4 at 2.36, 2 at 2.38 and 1 at 2.49 Å) and 10 Ti at 2.86 to 3.29 Å", "Nb": "12 B (8 at 2.42 and 4 at 2.48 Å), 4 Ti at 2.99 Å and 4 Nb (2 at 3.05 and 2 at 3.29 Å)", "B1": "2 B at 1.81 Å (115° apart) and 7 Ti (4 at 2.36, 2 at 2.38 and 1 at 2.51 Å)", "B2": "2 B at 1.79 Å (117° apart), 5 Ti (4 at 2.35 and 1 at 2.49 Å) and 2 Nb at 2.48 Å", "B3": "3 B (2 at 1.79 and 1 at 1.83 Å), 2 Ti at 2.33 Å and 4 Nb at 2.42 Å"}, "lowest_mixture_of_other_formulas": [{"formula": "Ti3B4", "space_group": "Immm", "share_of_atoms": 0.636, "formation_energy_eV_per_atom": -0.993, "structure_is_from": "the Materials Project"}, {"formula": "TiNbB2", "space_group": "Amm2", "share_of_atoms": 0.364, "formation_energy_eV_per_atom": -0.88, "structure_is_from": "the Materials Project"}], "energy_above_that_mixture_meV_per_atom": 32}, "structure": {"cell": {"a": 3.054, "b": 22.302, "c": 3.285}, "sites": [["Ti", "4i", 0, 0.3846, 0], ["Ti", "4j", 0, 0.195, 0.5], ["Nb", "2a", 0, 0, 0], ["B", "4i", 0, 0.2719, 0], ["B", "4j", 0, 0.0834, 0.5], ["B", "4j", 0, 0.4589, 0.5]], "relaxed_in": "r²SCAN", "before_relaxation": {"source": "a calculated one from the Open Quantum Materials Database", "space_group": "Cmmm", "cell": {"a": 3.058, "b": 22.311, "c": 3.29}, "sites": [["Ti", "4i", 0, 0.3841, 0], ["Ti", "4j", 0, 0.1948, 0.5], ["Nb", "2a", 0, 0, 0], ["B", "4i", 0, 0.2717, 0], ["B", "4j", 0, 0.0836, 0.5], ["B", "4j", 0, 0.4587, 0.5]]}}, "notes_on_the_results": {"notes": ["The relaxed crystal is itself among the listed phases, one from OQMD.", "No lower state came from starting with parallel or opposed spins."]}, "run_times": {"relaxation_and_ground_state": ["The learned potential PET-MAD, first guess at the structure, which DFT may not use (11 atoms): 18 s on 4 vCPUs (AMD EPYC).", "r²SCAN single point, 9 runs (11 atoms): from 10 s (100 k-points, spin-polarised) to 25 s (432 k-points, spin-polarised, light settings) on 4 vCPUs (AMD EPYC), summing to 2.5 min.", "r²SCAN single point, 3 runs: from 8 s (11 atoms, 960 k-points) to 27 s (22 atoms, 240 k-points, spin-polarised, light settings) on 16 vCPUs (AMD EPYC), summing to 51 s.", "r²SCAN relaxation (11 atoms, 495 k-points, 6 steps): 11 s on 16 vCPUs (AMD EPYC).", "r²SCAN single point with band energies (11 atoms, 560 k-points, bands at 429 k-points): 9 s on 16 vCPUs (AMD EPYC).", "Together these used 30 vCPU-minutes."]}}